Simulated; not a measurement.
{"formula": "ThMgZn", "space_group": "P-62m", "property": "orbital make-up of the electronic states", "method": {"name": "r²SCAN, with Löwdin's projections of the states", "program": "our DFT code", "known_error": "In our tests on 61 crystals, our DFT code and VASP agreed within 0.05 eV on a centre and 1 point on a share nine times in ten, but another choice of orbitals often changes a share by 10 to 60% of itself, and typically moves a centre by 0.1 eV, or by 0.3 for an early metal's d and 0.7 for a metal's p."}, "notes": ["Our DFT code projects the states on free atoms' orbitals, made orthogonal by Löwdin's method, and our own script averages over energy, so counts and shares are approximate.", "A shell's centre is the mean energy of the middle 80% of its filled states, over all its element's atoms, and its marks are the means around their 10% and 90% points. Its count includes its share of the bonds, so a formally empty shell has one too.", "In our tests against measurement (in arXiv:1505.05245 and arXiv:2007.11150), r²SCAN put the d states of Zn and Cd 1.6 to 3.2 eV too high.", "Energies are from the Fermi level, and states are counted down to −12 eV, or −17 for Th 6d and Zn 3d. A shell may have gaps between its marks, so its centre is a mean and needn't be a level. Weight in a distant band can pull a mark far out, and the centre too.", "Densities of states are of both spins, and are converged to about 5%, except beside narrow peaks and in dips. Those at the Fermi level are averaged over about 0.1 eV, so beside a steep edge they take in its tail.", "The rest of the states lies in shells that aren't named, such as most elements' outer s, or in no orbital, as between the atoms. Most metals' empty p shells aren't projected on, so their neighbours' counts and shares take in part of that weight.", "The d shell of Th is wide enough to take in part of the neighbours' states, so its weight in the filled states and at the Fermi level can be too high.", "The f shell of Th is empty in the free atom, so its count is mixed in from other states, and its weight in the filled states and at the Fermi level depends much on the projection.", "These states are calculated without spin–orbit coupling, which would split Th 5f and Th 6d."], "values": {"filled_shells": {"Th 6d": {"electrons_per_atom": 3.6, "centre_eV": -1.73, "lower_mark_eV": -4.6, "upper_mark_eV": -0.4}, "Th 5f": {"electrons_per_atom": 0.4, "centre_eV": -1.09, "lower_mark_eV": -3.6, "upper_mark_eV": -0.2}, "Zn 3d": {"electrons_per_atom": 9.9, "centre_eV": -7.3, "lower_mark_eV": -7.6, "upper_mark_eV": -7.2}}, "states_at_the_fermi_level_per_eV_per_atom": 0.49, "mean_states_per_eV_per_atom_in_ranges_from_the_fermi_level": {"−1.5 to 0 eV": 0.75, "−0.3 to 0 eV": 0.53, "0 to 0.3 eV": 0.81, "0 to 1.5 eV": 1.02}, "shares_at_the_fermi_level_percent": {"Th 6d": 59, "Th 5f": 15, "Zn 3d": 1, "the rest": 25}, "states_at_the_fermi_level_per_eV_per_atom_of_its_element": {"Th 6d": 0.87, "Th 5f": 0.22, "Zn 3d": 0.011}}, "structure": {"cell": {"a": 7.347, "c": 4.569}, "sites": [["Th", "3f", 0.4248, 0, 0], ["Mg", "3g", 0.7608, 0, 0.5], ["Zn", "1a", 0, 0, 0], ["Zn", "2d", "1/3", "2/3", 0.5]], "relaxed_in": "r²SCAN", "starting_structure": "a calculated one from the Open Quantum Materials Database"}, "ground_state": {"method": "r²SCAN", "program": "our DFT code", "energy_above_hull_meV_per_atom": 0, "magnetic_order": "none"}, "notes_on_the_results": {"notes": ["Within 1.5 eV of the Fermi level the density of states, per eV and atom and averaged over about 0.1 eV, is highest (2.25) at the upper end of that range. Within 1.5 eV of the Fermi level it is lowest (0.42) at −0.05 eV."]}, "run_times": {"this_property": ["Our DFT code, r²SCAN single point with density of states (9 atoms, 288 k-points, 1,815-point k-mesh for the density of states): 26 s on 16 vCPUs (Intel Xeon)."]}}